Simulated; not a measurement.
{"formula": "ScAl7N8", "space_group": "Cm", "property": "point defect", "of": {"defect": "Al on Sc's site"}, "method": {"name": "r²SCAN supercell at one k-point, searched from several starting structures in PBEsol, relaxed in VASP, given its energies by single points in our DFT code, corrected for its size, and set against HSE06's band edges", "program": "VASP 6.6.1 for the supercells' structures, with our DFT code for their energies, our DFT code for the band edges and the permittivity, and pydefect 0.10.1 for the correction", "known_error": "This sort of defect wasn't checked systematically, but donors' levels deeper than 0.1 eV were 0.4 eV from measured ones on average, and anion vacancies' 0.6 eV; formation energies were 0.5 eV off for Schottky and Frenkel pairs, nearly all in halides, and a like calculation of neutral oxygen vacancies was 0.8 eV off. All those tests but the oxygen vacancies' had VASP's energies for the supercells, and not our DFT code's. The cells weren't relaxed again in our DFT code, which would usually change the energies only slightly."}, "notes": ["Charges from +2 to −2 were calculated, in a supercell of 64 atoms whose images lie 9.8 Å apart. There, at one mean-value k-point, away from Γ, VASP relaxed 22 defect structures with PBEsol, and then, with r²SCAN, the best at each charge that the defect held. A relaxation stops, often at its first step in the second functional, once it is predicted to gain under 4 meV more in the first or 8 meV in the second, and that gain is counted. One that runs out of steps may have up to 50 meV left. The size correction (after Kumagai and Oba) uses a static permittivity of 8.4 to 10.0 by axis.", "An electron that might trap itself beside it wasn't sought. Only the nearest neighbours are listed, so longer bonds may be left out. HSE06 often makes so wide a gap too narrow, by a few tenths of an eV or, in the widest, by over 2 eV, so levels may lie further from one edge or both than is given, and one just inside the true gap may be missed. The edges' error also passes into the formation energies of charged states, and of those with a shallow or localised carrier.", "The remaining notes are on the crystal's structure and ground state.", "The gap in r²SCAN is typically 20 to 30% too narrow, by our tests."], "caution": "Some of these results are doubtful; see the notes after them.", "structure": {"cell": {"a": 10.037, "b": 6.321, "c": 7.426, "beta": 132.42}, "sites": [["Sc", "2a", 0, 0, 0], ["Al", "2a", 0.0914, 0, 0.6677], ["Al", "2a", 0.5068, 0, 0.0055], ["Al", "2a", 0.5827, 0, 0.6645], ["Al", "4b", 0.2544, 0.253, 0.5017], ["Al", "4b", 0.3413, 0.2476, 0.1728], ["N", "2a", 0.2063, 0, 1.0004], ["N", "2a", 0.2828, 0, 0.6683], ["N", "2a", 0.7004, 0, 0.0034], ["N", "2a", 0.762, 0, 0.6476], ["N", "4b", 0.0329, 0.2643, 0.1804], ["N", "4b", 0.4455, 0.2523, 0.5033]], "relaxed_in": "r²SCAN", "starting_structure": "an ordered model of a disordered alloy, made by putting other elements into a structure from the Materials Project or the Crystallography Open Database and relaxing it with the learned potential PET-OMat"}, "values": {"host_band_gap_eV": 5.35, "stable_charges": [0], "further_charges_may_be_stable": true, "transition_levels": [], "formation_energy_with_fermi_level_at_valence_band_top_eV": {"0": -1.4, "-1": 4.25, "-2": 10.29}, "formation_energy_with_fermi_level_in_mid_gap_eV": -1.4, "growth_for_these_energies": {"favours_the_defect": "most", "chemical_potentials_from_elements_at_0_K_eV": {"Al": -0.21, "Sc": -1.3}, "in_equilibrium_with": ["the phases into which the crystal would decompose, in its place", "solid AlN from the Materials Project"]}}, "ground_state": {"method": "r²SCAN", "program": "our DFT code", "energy_above_hull_meV_per_atom": 84, "magnetic_order": "none"}, "notes_on_the_results": {"notes": ["Its formation energy is below zero at every Fermi level, so either the crystal takes up this defect in bulk, or a competing phase that would limit it isn't listed.", "Aligned by the mean electrostatic potential, HSE06's valence-band top lies 0.64 eV below r²SCAN's, and its conduction-band bottom 0.03 eV above r²SCAN's, whose gap is 4.67 eV with the supercell's settings. Unless it is said below, a deep level stays put while those edges move, so its depth changes by that edge's shift.", "The formation energies and levels are from single points in our DFT code with r²SCAN, at the same k-point, on the structures that VASP relaxed: the perfect cell's and the defect's at charges of +2, 0, −1 and −2, and also as the trapped hole distorts it. The elements' energies are our DFT code's too, as the chemical potentials are. The structures, the spins, the orbitals that decide which states count and the relaxation that follows a capture are VASP's. So are r²SCAN's own gap and band edges above.", "With r²SCAN, VASP also ran the states that are stable or nearly so in a larger supercell, of 128 atoms whose images lie 11.9 Å apart, but at a charge of +1, a carrier that was held in the first cell didn't stay localised there. So they all keep the first cell's energies, of which that state's is less sure than usual.", "No negative state was found to be stable in the gap (though the crossing (0/−1) lies only 0.30 eV inside the conduction band).", "At a charge of 0, it has 4 N at 1.89 to 1.91 Å, where Sc had 4 N at 2.02 to 2.07 Å. At a charge of +1 the defect has the localised hole. 32% of its orbital is on one N, with 20% in all on two more N nearby. The first N's 4 bonds to Al, of 1.91 Å, lengthen by between 0.02 and 0.18 Å.", "These energies put the crystal 84 meV per atom above its competing phases of other formulas, so it is taken as level with them, which narrows the chemical potentials' range or fixes them.", "The following capture's numbers are only for information, and aren't settled, since the energy of one of its two charges isn't. At a charge of +1 the defect can capture an electron from the conduction-band bottom, which frees 5.19 eV. The atoms then move, by 1.0 amu^½ Å in mass-weighted distance, and give 0.62 eV to phonons, so the emission peaks at 4.57 eV. Of that relaxation, 0.21 eV is the correction for the cell's size, mostly for the ions' polarisation beyond it. The motion and its forces are only those within the cell. By the forces that set off that motion, the phonons' mean energy is 70 meV, and so the Huang–Rhys factor is 8.8. That makes the band 0.49 eV wide at half its height in the cold, and 0.52 eV at 300 K. The two states' parabolas cross 8.5 eV up, which is the classical barrier to capture without light. Any error in HSE06's gap passes into these energies.", "At a charge of +1 the hole was trapped only in the first supercell, so it may be shallow, and that charge's energy and levels aren't settled. Whether a charge more positive than 0 is stable isn't known, since that turns on an energy that this method can't give.", "These numbers aren't settled, and are only for information. With the Fermi level at the valence-band top, the formation energy came out at −0.14 eV at a charge of +2 and −1.55 eV at +1. A localised carrier's energy is from an orbital of the distorted cell without it, and moves with its band edge from r²SCAN to HSE06. Counted from the valence-band top, the runs put the level (+1/0) at 0.16 eV.", "N₂ is taken as no richer than at 1000 K and 1 bar, and all else is at 0 K. No growth is in equilibrium with so unstable a crystal. Its own atoms' chemical potentials are on average 0.08 eV higher than those that are used, and one element's may be several times that, which would shift the formation energies, but not the levels."]}, "run_times": {"this_property": ["Our DFT code, r²SCAN single point, 7 runs: from 8 s (16 atoms, 63 k-points) to 47 s (64 atoms, 1 k-point, spin-polarised, charged cell) on 4 vCPUs, summing to 2.7 min.", "Our DFT code, HSE06 single point with band energies (16 atoms, 32 k-points, bands at 3 k-points): 47 s on 16 vCPUs (AMD EPYC).", "Our DFT code, r²SCAN single point with band energies, 2 runs (16 atoms, 108 k-points): 12 s (bands at 4 k-points) and 25 s (bands at 14 k-points) on 4 vCPUs.", "Our DFT code, r²SCAN DFPT Γ-point phonons, permittivity and Born charges with their ground state (16 atoms, 63 k-points, 63-point k-mesh for the density and further k-points of its own for the field's response): 95 s on 16 vCPUs (Intel Xeon).", "pydefect, finite-size charge corrections, 31 runs: 2 to 4 s each on 4 vCPUs, summing to 73 s.", "Its runs, timed or not, include those on the perfect crystal, and any on an element, but not those behind its hull of competing phases."]}}